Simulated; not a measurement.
{"material": "amorphous SiO₂/largely crystalline HfO₂ with an oxide layer of 75% Be and 25% Ce", "family": "dipole layers between amorphous silica and largely crystalline hafnia", "design": {"dopant": "Be", "codopant": "Ce", "share": 25}, "added_cations_1e14_per_cm2": {"Be": 5.44, "Ce": 1.81}, "method": "Learned potentials made this structure. NEP89 quenched the two films, and PET-MAD relaxed them, and then, with every mass set to 25 u, melted the middle of the stack at 5000 K, held it at 3200 K for 4.5 ps, cooled it to 1400 K in 9 ps and then to 100 K, and relaxed it. r²SCAN at 500 eV (PAW, Γ point, dipole correction) then relaxed it for up to 12 steps, towards 0.12 eV/Å. Atoms tagged 0 stayed where the potentials put them, and those tagged 2 moved as one body. The undoped stacks' and crystalline oxides' values were calculated beforehand in the DFT code, with the same PAW files. A threshold shift is the vacuum step of a blank, which is the same stack with a layer of HfO₂, less this stack's.", "check_against_measurements": "This method missed its check: for six elements, differences between mean shifts were 0.32 V off, where 0.25 was allowed and predicting no change gives 0.44. That supports a large change's direction, and not its size. The other quantities are unchecked. No measured shift was compared for Be. No measured shift was compared for Ce.", "limits": "There is no silicon channel, gate metal or fixed charge, and the layer was put at the interface by hand. The potentials have no explicit long-range electrostatics. PET-MAD's energies favour large dipoles more than r²SCAN's do, so it probably exaggerates differences between layers. The slab's free faces can set its gap. The melt's height is fixed by an assumed volume for each oxide, which the added thickness mostly repeats.", "note": "This is one small glass. Its step scatters from glass to glass by 0.6 to 1.2 V, depending on the layer, so only the mean of many is a prediction. A state's shares are as the DFT code divides it among the atoms, and another division would give other shares.", "zero_of_the_shifts": "The blank only adds HfO₂ to HfO₂, which should shift nothing, yet its vacuum step lies 0.26 ± 0.05 V from that of the stack with no layer, for an unknown cause. So the zero of these shifts is unsure by about that much, and those from the blank were mostly more negative than the measured ones. This layer's mean shift is negative from the blank and positive from the stack with no layer, so the calculation doesn't show which way it moves a threshold.", "threshold_shift_of_all_cells_V": {"mean": -0.1, "standard_error": 0.067, "cells": 124, "mean_from_the_stack_with_no_layer": 0.153}, "r2SCAN": {"vacuum_step_hafnia_less_silica_eV": -1.871, "slab_gap_eV": 0.219, "highest_filled_state_shares": {"O": 0.93, "Si": 0.04, "Hf": 0.0, "Be": 0.02, "Ce": 0.0}, "lowest_empty_state_shares": {"O": 0.05, "Si": 0.0, "Hf": 0.0, "Be": 0.0, "Ce": 0.95}, "threshold_shift_V": 0.816, "largest_force_left_eV_per_angstrom": 0.061, "dopants": {"Be": {"effective_coordination_number": 3.29, "oxygen_bond_angstrom": 1.583, "share_of_its_oxygens_on_Si": 0.47, "share_of_its_oxygens_on_Hf": 0.68}, "Ce": {"effective_coordination_number": 4.6, "oxygen_bond_angstrom": 2.226, "share_of_its_oxygens_on_Si": 0.36, "share_of_its_oxygens_on_Hf": 0.73}}, "Si_O_Si_bridges": 40, "oxygens_on_one_Si": 16, "O_O_bonds": 0}, "structure_from_the_learned_potentials": {"cell_angstrom": [10.5, 10.5, 28.0], "elements": "O Si O O O Si Si Si Si O O Si O O Si O O Si O O O Si O O O O O Si Si Si O O O O O Si O Si O Si O O O Si Si O O O Si Si O O Si O Si O O O O O O Si O O Si O O O O O O Si Hf O O Hf O Hf O Hf O O Hf O Hf O O O O O Hf Hf Hf O O Hf O O O Hf O Hf O Hf O O O O Hf Hf Hf Hf O Hf O O O Hf O O O O O Hf O Hf O O O O Hf O O O O Hf O O O O O Hf O O O O O O Be O O Be O Be Ce Be O Ce O O Be Be", "tags": "000101101000011110101101111000110100010111000001100111101000011001010111222211211122221111112221221122221111221112222112212122111112211121222211111111111111111111", "positions_angstrom": [[9.705, 2.914, 5.244], [5.353, 4.503, 6.655], [2.316, 9.972, 5.769], [6.102, 3.425, 10.498], [0.91, 6.389, 7.585], [8.893, 5.236, 16.36], [5.679, 8.885, 10.819], [0.956, 6.766, 5.986], [2.713, 8.452, 10.69], [6.154, 0.969, 7.85], [7.594, 1.298, 5.682], [10.492, 2.656, 8.394], [0.578, 3.699, 7.299], [7.165, 8.332, 10.385], [4.743, 2.576, 10.902], [1.739, 7.432, 9.937], [2.347, 9.926, 10.085], [9.18, 1.547, 6.021], [5.588, 10.214, 9.977], [6.654, 5.392, 6.276], [0.977, 3.747, 11.692], [2.188, 9.774, 13.359], [1.204, 1.643, 8.772], [3.544, 10.489, 13.942], [8.245, 6.681, 16.747], [5.131, 1.536, 12.065], [8.854, 4.148, 12.016], [7.882, 5.614, 7.281], [3.874, 9.891, 6.306], [2.011, 6.292, 8.77], [7.976, 3.996, 16.824], [6.37, 6.047, 9.977], [5.508, 2.968, 6.138], [2.649, 5.821, 12.086], [10.183, 0.298, 5.671], [0.75, 9.684, 6.234], [4.953, 0.424, 5.603], [7.653, 6.986, 9.595], [9.308, 1.839, 7.619], [2.275, 4.51, 11.212], [10.339, 10.428, 10.27], [3.594, 3.568, 11.36], [0.666, 5.363, 5.162], [6.073, 1.426, 6.285], [3.725, 6.947, 6.468], [9.153, 5.271, 6.436], [5.13, 4.514, 8.276], [2.151, 4.927, 9.598], [8.933, 5.754, 11.839], [10.303, 4.247, 5.978], [4.221, 5.457, 6.01], [9.863, 3.239, 9.708], [1.083, 0.072, 9.209], [9.584, 1.707, 12.151], [6.309, 4.542, 9.375], [3.804, 10.355, 7.87], [1.216, 0.235, 12.521], [2.442, 7.147, 5.532], [4.506, 8.368, 6.231], [0.769, 9.697, 7.868], [0.193, 8.203, 5.768], [0.103, 5.643, 14.097], [5.859, 9.161, 12.428], [7.91, 7.113, 7.932], [4.909, 0.551, 8.819], [4.301, 8.085, 10.553], [7.689, 4.542, 8.502], [4.254, 1.824, 9.544], [3.37, 6.848, 8.064], [1.069, 0.985, 17.259], [8.981, 6.393, 10.329], [10.218, 0.232, 11.852], [0.894, 6.652, 22.399], [0.886, 2.65, 20.831], [0.894, 5.176, 21.015], [4.392, 1.398, 22.412], [5.954, 2.053, 17.964], [2.129, 5.408, 15.969], [2.644, 5.502, 22.831], [0.788, 7.952, 18.663], [1.49, 9.302, 14.731], [7.708, 6.523, 12.573], [6.142, 4.062, 21.305], [6.144, 0.25, 22.838], [0.891, 1.395, 22.411], [7.89, 10.429, 21.017], [4.489, 10.199, 18.075], [3.559, 6.404, 14.633], [6.612, 7.69, 14.956], [2.56, 8.867, 19.151], [7.737, 3.023, 18.603], [5.63, 0.569, 13.703], [7.893, 6.651, 22.402], [4.389, 7.899, 20.824], [0.892, 10.43, 21.01], [4.375, 3.486, 18.2], [2.641, 2.692, 22.786], [7.888, 2.652, 20.826], [10.281, 6.239, 12.644], [9.816, 0.074, 17.102], [6.145, 7.942, 22.779], [7.892, 1.4, 22.41], [4.393, 10.427, 21.022], [2.642, 4.06, 21.31], [8.312, 1.143, 17.978], [7.89, 9.162, 17.038], [7.459, 10.342, 13.999], [9.582, 3.808, 19.172], [6.142, 9.313, 21.307], [9.642, 9.316, 21.296], [7.628, 8.36, 13.218], [5.12, 6.735, 16.02], [3.448, 1.954, 17.106], [4.393, 6.646, 22.406], [2.636, 7.944, 22.776], [9.635, 2.696, 22.788], [7.888, 7.901, 20.817], [0.784, 4.737, 18.64], [6.647, 2.35, 14.14], [9.644, 5.507, 22.829], [4.392, 5.175, 21.016], [6.114, 4.15, 19.169], [9.643, 7.947, 22.766], [4.51, 8.304, 18.715], [4.389, 2.648, 20.826], [2.641, 9.313, 21.302], [9.525, 0.731, 15.241], [0.341, 8.781, 16.865], [1.844, 6.383, 17.873], [6.383, 9.184, 19.179], [8.054, 7.76, 18.64], [9.644, 0.252, 22.827], [6.143, 5.5, 22.83], [9.578, 9.203, 19.087], [9.785, 6.606, 18.987], [6.397, 0.168, 17.519], [2.638, 0.25, 22.83], [3.884, 8.092, 16.712], [7.892, 5.179, 21.014], [0.895, 7.901, 20.813], [6.139, 2.693, 22.78], [9.641, 4.064, 21.31], [5.919, 7.015, 17.923], [2.71, 4.062, 19.246], [9.331, 9.601, 12.625], [5.406, 0.193, 15.764], [1.713, 3.727, 17.061], [1.195, 4.505, 14.428], [10.091, 3.293, 11.199], [9.122, 8.496, 14.82], [4.235, 4.949, 16.752], [7.984, 8.024, 15.87], [2.568, 8.451, 12.396], [0.33, 8.326, 15.298], [3.173, 10.342, 16.346], [9.012, 10.089, 14.309], [0.765, 6.828, 15.023], [8.562, 2.648, 13.872], [10.392, 5.162, 16.864], [9.12, 5.096, 14.712], [1.931, 2.243, 17.191], [3.022, 6.671, 13.189]]}, "structure_after_r2SCAN": {"cell_angstrom": [10.5, 10.5, 28.0], "elements": "O Si O O O Si Si Si Si O O Si O O Si O O Si O O O Si O O O O O Si Si Si O O O O O Si O Si O Si O O O Si Si O O O Si Si O O Si O Si O O O O O O Si O O Si O O O O O O Si Hf O O Hf O Hf O Hf O O Hf O Hf O O O O O Hf Hf Hf O O Hf O O O Hf O Hf O Hf O O O O Hf Hf Hf Hf O Hf O O O Hf O O O O O Hf O Hf O O O O Hf O O O O Hf O O O O O Hf O O O O O O Be O O Be O Be Ce Be O Ce O O Be Be", "tags": "000101101000011110101101111000110100010111000001100111101000011001010111222211211122221111112221221122221111221112222112212122111112211121222211111111111111111111", "positions_angstrom": [[9.705, 2.914, 5.244], [5.353, 4.503, 6.655], [2.316, 9.972, 5.769], [6.087, 3.461, 10.498], [0.91, 6.389, 7.585], [8.822, 5.561, 16.287], [5.65, 8.911, 10.822], [0.956, 6.766, 5.986], [2.691, 8.474, 10.666], [6.154, 0.969, 7.85], [7.594, 1.298, 5.682], [10.492, 2.656, 8.394], [0.578, 3.699, 7.299], [7.135, 8.366, 10.377], [4.708, 2.633, 10.848], [1.721, 7.449, 9.924], [2.341, 9.943, 10.064], [9.18, 1.547, 6.021], [5.565, 10.245, 10.0], [6.654, 5.392, 6.276], [0.968, 3.888, 11.746], [2.183, 9.915, 13.3], [1.204, 1.643, 8.772], [3.548, 10.593, 13.893], [8.181, 7.011, 16.677], [5.089, 1.592, 12.01], [8.847, 4.295, 12.005], [7.882, 5.614, 7.281], [3.874, 9.891, 6.306], [2.011, 6.292, 8.77], [7.877, 4.344, 16.749], [6.378, 6.068, 9.978], [5.508, 2.968, 6.138], [2.714, 5.931, 12.066], [10.183, 0.298, 5.671], [0.75, 9.684, 6.234], [4.953, 0.424, 5.603], [7.639, 7.028, 9.576], [9.308, 1.839, 7.619], [2.288, 4.606, 11.241], [10.322, 10.479, 10.236], [3.574, 3.616, 11.354], [0.666, 5.363, 5.162], [6.073, 1.426, 6.285], [3.725, 6.947, 6.468], [9.153, 5.271, 6.436], [5.13, 4.514, 8.276], [2.15, 4.946, 9.614], [8.95, 5.904, 11.823], [10.303, 4.247, 5.978], [4.221, 5.457, 6.01], [9.898, 3.274, 9.71], [1.08, 0.08, 9.188], [9.624, 1.856, 12.096], [6.31, 4.566, 9.367], [3.804, 10.355, 7.87], [1.273, 0.387, 12.407], [2.442, 7.147, 5.532], [4.506, 8.368, 6.231], [0.769, 9.697, 7.868], [0.193, 8.203, 5.768], [0.096, 5.888, 14.075], [5.824, 9.233, 12.419], [7.91, 7.113, 7.932], [4.909, 0.551, 8.819], [4.279, 8.101, 10.562], [7.689, 4.542, 8.502], [4.243, 1.849, 9.508], [3.37, 6.848, 8.064], [1.033, 1.329, 17.107], [8.986, 6.479, 10.301], [10.25, 0.374, 11.793], [0.822, 7.115, 22.31], [0.814, 3.113, 20.742], [0.822, 5.638, 20.926], [4.32, 1.861, 22.322], [5.881, 2.395, 17.992], [2.132, 5.759, 15.929], [2.572, 5.964, 22.742], [0.727, 8.331, 18.587], [1.422, 9.564, 14.665], [7.748, 6.698, 12.569], [6.069, 4.524, 21.216], [6.072, 0.713, 22.748], [0.818, 1.858, 22.322], [7.818, 10.892, 20.928], [4.414, 10.584, 17.984], [3.535, 6.732, 14.579], [6.58, 8.006, 14.901], [2.488, 9.286, 19.042], [7.667, 3.406, 18.535], [5.606, 0.714, 13.651], [7.82, 7.114, 22.312], [4.317, 8.362, 20.734], [0.82, 10.893, 20.92], [4.316, 3.834, 18.177], [2.569, 3.155, 22.696], [7.815, 3.114, 20.736], [10.31, 6.406, 12.585], [9.755, 0.419, 17.032], [6.072, 8.404, 22.69], [7.819, 1.863, 22.32], [4.321, 10.889, 20.933], [2.57, 4.522, 21.22], [8.258, 1.542, 17.848], [7.836, 9.525, 16.952], [7.468, 10.6, 13.832], [9.483, 4.228, 19.104], [6.07, 9.776, 21.218], [9.569, 9.779, 21.206], [7.638, 8.548, 13.158], [5.077, 7.08, 15.969], [3.406, 2.304, 17.002], [4.321, 7.109, 22.317], [2.564, 8.407, 22.687], [9.562, 3.158, 22.698], [7.816, 8.364, 20.727], [0.713, 5.095, 18.568], [6.604, 2.563, 14.039], [9.571, 5.969, 22.74], [4.319, 5.638, 20.927], [6.048, 4.565, 19.078], [9.57, 8.409, 22.677], [4.44, 8.695, 18.638], [4.317, 3.11, 20.737], [2.569, 9.775, 21.212], [9.46, 1.01, 15.137], [0.27, 9.128, 16.791], [1.766, 6.752, 17.815], [6.311, 9.61, 19.093], [7.991, 8.144, 18.569], [9.571, 0.714, 22.738], [6.07, 5.963, 22.74], [9.525, 9.636, 18.989], [9.697, 7.028, 18.932], [6.348, 0.545, 17.465], [2.565, 0.712, 22.741], [3.823, 8.451, 16.639], [7.82, 5.641, 20.925], [0.822, 8.363, 20.724], [6.067, 3.155, 22.691], [9.568, 4.526, 21.221], [5.869, 7.42, 17.867], [2.668, 4.492, 19.174], [9.376, 9.774, 12.605], [5.376, 0.542, 15.709], [1.657, 4.071, 17.021], [1.222, 4.797, 14.428], [10.127, 3.379, 11.193], [9.078, 8.775, 14.785], [4.191, 5.312, 16.725], [7.926, 8.355, 15.82], [2.535, 8.532, 12.389], [0.258, 8.614, 15.244], [3.104, 10.687, 16.284], [8.994, 10.327, 14.209], [0.705, 7.117, 14.974], [8.508, 2.822, 13.762], [10.307, 5.488, 16.829], [9.103, 5.351, 14.656], [1.897, 2.594, 17.069], [2.997, 6.91, 13.109]]}, "run_times": ["melt and quench of 2 cells with the learned potential PET-MAD, 64 runs (162 atoms): 1,854 to 4,591 s each on 4 vCPUs (AMD EPYC, Intel Xeon).", "r²SCAN relaxation, 128 runs (162 atoms): 320 to 6,192 s each on 16 vCPUs (AMD EPYC, Intel Xeon).", "HSE06 single point, 4 runs (162 atoms): 455 to 1,738 s each on 16 vCPUs (AMD EPYC, Intel Xeon)."]}